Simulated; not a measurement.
{"formula": "AsP", "space_group": "C2/m", "property": "electric field gradients and quadrupole couplings", "method": {"name": "r²SCAN+rVV10", "program": "dft", "known_error": "In our tests on 74 crystals, 83 quadrupole couplings of various elements lay typically 10% from the measured ones, and within 25% four times in five, though small ones can be far off."}, "notes": ["The gradients are for atoms at rest. Vzz is the tensor's principal value of largest size. A coupling is the size of eQVzz/h, for the isotope's tabulated quadrupole moment Q (Stone, IAEA, INDC(NDS)-0833, 2021)."], "caution": "Some of these results are doubtful; see the notes after them.", "structure": {"cell": {"a": 10.958, "b": 3.417, "c": 5.94, "beta": 122.3}, "sites": [["As", "4i", 0.1722, 0, 0.338], ["P", "4i", 0.3127, 0, 0.143]], "relaxed_in": "r²SCAN+rVV10", "starting_structure": "a calculated one from the Alexandria database"}, "values": {"sites": {"As": {"Vzz_1e21_V_per_m2": -9.5, "asymmetry": 0.4, "Vzz_axis": "at 57° to its shortest bond (to P)", "isotope": "75As", "quadrupole_coupling_size_MHz": 71.5, "highest_NQR_line_MHz": 36.7}, "P": {"Vzz_1e21_V_per_m2": -6.92, "asymmetry": 0.19}}}, "ground_state": {"method": "r²SCAN+rVV10", "program": "dft", "energy_above_hull_meV_per_atom": 56, "magnetic_order": "none"}, "notes_on_the_results": {"notes": ["By Löwdin's projections, As's p orbital along the axis of Vzz holds 1.18 electrons, and the two across it 0.98 each on average. These counts move charge from anions to cations, so they compare only between sites with like neighbours, and to about 0.03 electron. In our tests such counts followed large changes of a gradient, but not always those of about 10%.", "At P, a coarser mesh of k-points may change the gradient by up to a quarter, or by 0.04 × 10²¹ V/m² where it is small.", "The remaining notes are on the crystal's structure and ground state.", "Another structure of this formula, one from the Materials Project in space group C2/m too but with its atoms arranged differently, lies 31 meV per atom below the crystal.", "The ground state's bands, in r²SCAN+rVV10, touch or overlap only slightly, and that functional can close a real gap."]}, "run_times": {"this_property": ["r²SCAN+rVV10 single point with electric field gradients, 2 runs (4 atoms): 17 s (4,320 k-points) and 30 s (11,664 k-points) on 16 vCPUs (AMD EPYC).", "r²SCAN+rVV10 single point (4 atoms, 2,304 k-points): 14 s on 16 vCPUs (AMD EPYC).", "Together these used 16 vCPU-minutes."]}}